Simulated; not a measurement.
{"formula": "Ag3SnF7", "space_group": "Cm", "property": "refractive index and optical absorption", "method": {"name": "r²SCAN by independent particles, moved to HSE06's gap, without excitons, local fields, phonons or spin–orbit coupling", "program": "dft", "known_error": "In our tests on 54 crystals with direct gaps over 1.2 eV, it missed the refractive index measured below the gap by 3% on average, while Abbe numbers were about a quarter too high, and absorption near the edge was often only half the measured."}, "notes": ["The onsets share the error of HSE06's gap. In our tests on 80 compounds of Cu or Ag, HSE06 missed the measured gap by 0.35 eV on average, and was usually too narrow.", "The remaining notes are on the crystal's structure and ground state.", "r²SCAN puts Cu's and Ag's filled d levels too high, so such a compound's gap is typically 1 to 2 eV too narrow, and can close.", "With spin–orbit coupling a gap in r²SCAN is usually too narrow, so it needn't be nearer the real one than the gap without."], "caution": "Some of these results are doubtful; see the notes after them.", "structure": {"cell": {"a": 7.939, "b": 7.881, "c": 5.92, "beta": 121.99}, "sites": [["Ag", "2a", 0, 0, 0], ["Ag", "4b", 0.0093, 0.2472, 0.3947], ["Sn", "2a", 0.4781, 0, 0.8682], ["F", "2a", 0.2142, 0, 0.4928], ["F", "2a", 0.3209, 0, 0.038], ["F", "2a", 0.637, 0, 0.6998], ["F", "4b", 0.178, 0.3436, 0.1707], ["F", "4b", 0.4046, 0.2462, 0.734]], "relaxed_in": "r²SCAN", "starting_structure": "a calculated one from the Alexandria database"}, "values": {"refractive_index_at_long_wavelengths": 1.66, "electronic_permittivity": 2.75, "refractive_index_at_589_nm": 1.69, "refractive_index_at_589_nm_by_polarisation": {"nearly perpendicular to the bc plane": 1.68, "along b": 1.69, "at 5° from c": 1.69}, "birefringence_at_long_wavelengths": 0.018, "birefringence_at_589_nm": 0.017, "abbe_number": 30, "onset_of_direct_absorption_at_1_per_μm_eV": 3.39, "onset_above_band_gap_eV": 0.51, "onset_of_direct_absorption_at_10_per_μm_eV": 5.48, "direct_absorption_at_589_nm_per_μm": 0, "efficiency_of_an_ideal_solar_cell_0.5_μm_thick_by_direct_absorption_percent": 2.1}, "ground_state": {"method": "r²SCAN", "program": "dft", "energy_above_hull_meV_per_atom": 30, "magnetic_order": "none"}, "notes_on_the_results": {"notes": ["Every transition is moved up by 1.48 eV, which makes the least direct gap 2.94 eV, as in HSE06. The band gap in HSE06 is 2.88 eV, and without phonons nothing is absorbed between the two.", "The transition across r²SCAN's least direct gap, at Γ, is weak: its Kane energy 2|p|²/m is 0.02 eV, as a mean over polarisations. No transition at that point up to 3.0 eV higher has a mean Kane energy of 1 eV.", "Direct absorption that is under 1 per μm, but can still matter in a thick piece, begins at the least direct gap of 2.94 eV.", "Some polarisation reaches 1 per μm at 3.29 eV, and at 3.66 eV all of them do, a spread of 0.36 eV. The first polarisation lies at 3° from a and the last nearly perpendicular to the ab plane, 77° apart.", "Sunlight (AM1.5G) offers 2.6 mA/cm² above the band gap of 2.88 eV, of which a film 500 nm thick on a mirror, with no reflection at its front, absorbs 0.9 by direct transitions. With only the radiative loss of a perfect absorber with that gap, a film's efficiency would be 2.1%. That is as uncertain as the absorption near the edge.", "The shift exceeds the gap that it corrects, so the strength of the absorption near the edge is uncertain.", "Spin–orbit coupling, which is left out, narrows the least direct gap by 0.08 eV, and may move the onsets by as much."]}, "run_times": {"this_property": ["HSE06 single point with band energies (11 atoms, 100 k-points, bands at 4 k-points): 41 s on 16 vCPUs (AMD EPYC).", "r²SCAN single point with independent-particle optics, 2 runs (11 atoms, 100 k-points): 20 s (1 k-point for the optics, 15 empty bands) and 3.0 min (34 empty bands) on 4 vCPUs (AMD EPYC).", "Together these used 24 vCPU-minutes."]}}